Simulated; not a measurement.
{"formula": "Sr3InRhO6", "space_group": "R-3c", "property": "point defect", "of": {"defect": "interstitial H"}, "method": {"name": "r²SCAN supercell at one k-point, searched from several starting structures in PBEsol, corrected for its size, and set against HSE06's band edges", "program": "VASP 6.6.1, with our DFT code for the band edges and the permittivity, and pydefect 0.10.1 for the correction", "known_error": "Hydrogen's levels were 0.07 eV from measured ones on average in eight semiconductors, though in wide gaps it came out deep where a shallow state is also seen; formation energies were 0.5 eV off for Schottky and Frenkel pairs, nearly all in halides, and a like calculation of neutral oxygen vacancies was 0.8 eV off."}, "notes": ["Charges from +1 to −1 were calculated, in a supercell of 66 atoms whose images lie 9.6 Å apart. There, at one mean-value k-point, away from Γ, VASP relaxed eleven defect structures with PBEsol, and then, with r²SCAN, the best at each charge that the defect held. A relaxation stops, often at its first step in the second functional, once it is predicted to gain under 4 meV more in the first or 8 meV in the second, and that gain is counted. One that runs out of steps may have up to 50 meV left. The size correction (after Kumagai and Oba) uses a static permittivity of 12.1 to 13.8 by axis.", "Only its likeliest places were calculated, so a lower one may have been missed. Only the nearest neighbours are listed, so longer bonds may be left out. In such a compound of Rh, HSE06's gap may be too wide as well as too narrow, and the levels' depths err with it. The edges' error also passes into the formation energies of charged states, and of those with a shallow or localised carrier.", "The remaining notes are on the crystal's structure and ground state.", "The gap of an oxide of Zn, Cd, In or tetravalent Sn in r²SCAN is often half the real one."], "caution": "Some of these results are doubtful; see the notes after them.", "values": {"host_band_gap_eV": 3.32, "stable_charges": [1, -1], "transition_levels": [{"charges": "+1/-1", "above_valence_band_eV": 2.25, "below_conduction_band_eV": 1.06}], "formation_energy_with_fermi_level_at_valence_band_top_eV": {"+1": -0.19, "0": 2.28, "-1": 4.32}, "formation_energy_with_fermi_level_in_mid_gap_eV": 1.47, "growth_for_these_energies": {"favours_the_defect": "most", "chemical_potentials_from_elements_at_0_K_eV": {"H": -0.81}, "in_equilibrium_with": ["elemental Rh", "solid SrIn₂O₄ from the Materials Project", "solid SrO from the Materials Project", "solid Sr(OH)₂ from the Materials Project"]}, "capture_of_a_carrier": {"charge_before": -1, "captures": "hole", "zero_phonon_line_eV": 2.04, "relaxation_energy_eV": 1.03, "mean_phonon_energy_meV": null, "huang_rhys_factor": null, "classical_barrier_to_nonradiative_capture_eV": null, "emission_peak_if_radiative_eV": 1.01, "emission_width_at_300_K_eV": 0.56}}, "structure": {"cell": {"a": 9.631, "c": 11.425}, "sites": [["Sr", "18e", 0.3694, 0, 0.25], ["In", "6a", 0, 0, 0.25], ["Rh", "6b", 0, 0, 0], ["O", "36f", 0.0206, 0.1748, 0.385]], "relaxed_in": "r²SCAN", "starting_structure": "a calculated one from the Materials Project"}, "ground_state": {"method": "r²SCAN", "program": "our DFT code", "energy_above_hull_meV_per_atom": 0, "magnetic_order": "none"}, "notes_on_the_results": {"notes": ["Aligned by the mean electrostatic potential, HSE06's valence-band top lies 0.97 eV below r²SCAN's, and its conduction-band bottom 0.19 eV above r²SCAN's, whose gap is 2.16 eV with the supercell's settings. Unless it is said below, a deep level stays put while those edges move, so its depth changes by that edge's shift.", "The level (+1/−1) takes more than one electron at once (negative U), and there the charge 0 lies 0.22 eV higher.", "At a charge of +1, it has 1 O at 1.00 Å. At a charge of −1, it has 1 In at 1.76 Å and 2 Sr at 2.22 Å.", "From H₂ gas at 1000 K and 1 bar, whatever else that would form, H⁺ costs −0.29 eV with the Fermi level at the valence-band top.", "At a charge of −1 the defect can capture a hole from the valence-band top, which frees 2.04 eV. The atoms then rearrange, by 7.1 amu^½ Å in mass-weighted distance, and give 1.03 eV to phonons, so the emission peaks at 1.01 eV. Of that relaxation, 0.21 eV is the correction for the cell's size, mostly for the ions' polarisation beyond it. The motion and its forces are only those within the cell. An atom moves by 1.5 Å or more, so that distance is too long if a like site lies nearer. By the forces that set off that motion, the phonons' mean energy is 25 meV, and so the Huang–Rhys factor is 42. That makes the band 0.37 eV wide at half its height in the cold, and 0.56 eV at 300 K. The two states' parabolas cross 0.25 eV up, which is the classical barrier to capture without light. Any error in HSE06's gap passes into these energies. This capture is at the level (0/−1), 2.04 eV above the valence-band top and 1.28 eV below the conduction-band bottom. That isn't among the levels above, since the state at a charge of 0 misses being stable by 0.22 eV where it comes nearest. In that state, with one unpaired electron and 78% of the atoms' spin on one Rh, it has 1 O at 1.03 Å. One pair of parabolas doesn't describe so long a move, so the phonons' energy, the Huang–Rhys factor and the barrier can't be trusted. The hole is taken from its band's edge, though by this method it first traps itself in this crystal, by 0.43 eV, which would lower the zero-phonon line by as much. In our tests in GaN, this method's emission peaks were 0.15 to 0.9 eV too low.", "H₂ and O₂ are taken as no richer than at 1000 K and 1 bar, and all else is at 0 K. Steam and hydrogen's other gaseous compounds are counted only as solids at 0 K, so in a crystal that hydrogen reduces easily the true formation energy is higher. With the Fermi level less than 0.19 eV above the valence-band top its energy is below zero, so it would form until it had pushed the Fermi level back."]}, "run_times": {"this_property": ["Our DFT code, r²SCAN single point (22 atoms, 32 k-points): 10 s on 4 vCPUs (AMD EPYC).", "Our DFT code, HSE06 single point (22 atoms, 32 k-points): 38 s on 16 vCPUs (AMD EPYC).", "Our DFT code, r²SCAN single point with band energies (22 atoms, 54 k-points, bands at 4 k-points): 15 s on 4 vCPUs (AMD EPYC).", "Our DFT code, r²SCAN DFPT Γ-point phonons, permittivity and Born charges with their ground state (22 atoms, 54 k-points, further k-points of its own for the field's response): 60 s on 16 vCPUs (AMD EPYC).", "pydefect, finite-size charge corrections, 12 runs: 2 to 3 s each on 4 vCPUs (AMD EPYC), summing to 27 s.", "Its runs, timed or not, include those on the perfect crystal, and any on an element, but not those behind its hull of competing phases."]}}